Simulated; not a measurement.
{"material": "amorphous Al₈₂Si₁₈ oxynitride with 50% N", "nominal_atomic_percent": {"Al": 36.09, "N": 27.99, "O": 27.99, "Si": 7.92}, "how_its_cells_were_made": "The learned potential PET-MAD-S 1.6 cooled 6 melts of about 100 atoms (starting temperature 3600 to 4400 K) at 79 to 96 K/ps, with its pressure corrected to DFT's, to 45% of their starting temperature, and then to 300 K in a few ps. VASP, in r²SCAN+rVV10 without spin, then relaxed each glass's atoms and volume at 0 K. Springs kept the hot anions from pairing. So fast a quench leaves more disorder than a real glass has, and the composition may really crystallise or unmix.", "cell": "Number 6 of 6. One cell's values scatter about the glass's.", "atoms_in_the_cell": {"Al": 36, "N": 28, "O": 28, "Si": 8}, "structure": {"method": "A learned potential's quench, last relaxed in r²SCAN+rVV10 by our DFT code.", "cubic_cell_side_angstrom": 10.314, "positions_angstrom": {"Al": [[5.72, 0.64, 8.9], [1.31, 6.99, 7.65], [4.8, 3.6, 9.11], [7.17, 6.97, 2.1], [8.53, 3.26, 5.47], [1.75, 9.87, 5.88], [9.63, 1.12, 4.47], [9.45, 7.0, 9.7], [3.97, 6.4, 2.03], [0.08, 4.25, 8.07], [7.34, 0.09, 6.1], [4.84, 9.24, 1.37], [7.29, 7.78, 4.77], [3.75, 1.59, 6.84], [7.84, 9.49, 0.23], [4.83, 9.55, 6.01], [2.19, 7.98, 0.15], [2.43, 9.2, 2.96], [1.07, 2.89, 0.09], [8.64, 1.7, 9.14], [4.15, 6.83, 7.91], [3.22, 4.56, 6.77], [3.04, 0.61, 0.88], [6.39, 5.97, 10.06], [1.22, 5.58, 1.27], [0.37, 3.88, 3.17], [3.35, 7.17, 5.25], [6.43, 2.09, 0.98], [8.77, 4.37, 0.5], [4.72, 1.4, 3.54], [3.36, 4.42, 3.98], [6.26, 4.98, 5.16], [6.98, 10.04, 3.1], [6.87, 8.2, 7.88], [7.67, 2.77, 3.07], [8.81, 6.13, 6.64]], "N": [[2.52, 2.31, 0.88], [2.92, 4.95, 1.63], [10.0, 6.11, 8.04], [2.48, 6.2, 6.51], [3.15, 10.18, 7.14], [2.82, 7.77, 8.74], [0.94, 1.04, 5.24], [8.94, 3.63, 9.11], [5.05, 3.2, 0.52], [8.47, 8.5, 8.89], [9.37, 2.83, 3.76], [6.44, 1.43, 2.73], [0.7, 8.36, 3.43], [1.73, 3.7, 4.31], [3.91, 0.09, 2.52], [6.66, 8.82, 1.62], [6.42, 9.4, 4.74], [2.56, 2.89, 6.75], [1.8, 9.88, 9.93], [0.73, 6.94, 0.27], [7.21, 0.88, 10.08], [0.84, 8.86, 7.35], [8.59, 7.63, 3.23], [8.11, 6.13, 0.47], [7.71, 4.61, 6.57], [9.5, 9.37, 1.01], [6.14, 9.86, 7.45], [3.35, 8.05, 1.57]], "O": [[4.66, 7.71, 6.36], [0.15, 4.04, 1.22], [8.79, 9.37, 6.25], [4.08, 5.0, 8.28], [1.4, 3.93, 9.09], [10.18, 1.55, 0.16], [6.53, 6.35, 4.02], [4.58, 10.29, 10.21], [8.84, 10.26, 3.39], [7.73, 3.31, 1.4], [0.35, 5.69, 2.92], [10.22, 3.41, 6.42], [9.6, 0.6, 8.21], [2.89, 8.87, 4.78], [6.42, 4.49, 9.01], [8.19, 1.49, 5.51], [4.55, 4.55, 5.48], [7.43, 7.23, 6.47], [4.17, 3.09, 3.06], [1.38, 0.11, 1.98], [7.01, 3.67, 4.36], [3.66, 6.24, 3.79], [4.76, 2.05, 8.24], [4.6, 1.05, 5.33], [5.77, 7.13, 8.84], [9.8, 6.35, 5.25], [5.62, 6.21, 1.35], [7.32, 2.21, 7.84]], "Si": [[10.12, 6.95, 3.81], [1.33, 2.7, 5.63], [7.57, 3.78, 8.06], [2.27, 9.37, 8.34], [9.52, 9.41, 7.7], [9.61, 8.97, 2.66], [3.65, 3.4, 1.44], [0.46, 0.07, 0.61]]}}, "density": {"method": "The volume that VASP's r²SCAN+rVV10 gave after the learned potential's quench.", "known_error": "It was 4% from the measured density (root mean square) in 45 oxide glasses and dense films.", "g_per_cm3": 3.08}, "thermal_conductivity": {"method": "Calculated by the harmonic theory of Allen and Feldman, in r²SCAN+rVV10 without spin, by our plane-wave PAW DFT code. That relaxed the cell's atoms again at its volume, to 0.003 eV/Å, and found its force constants by perturbation theory, at 500 eV and Γ. They were interpolated to 4×4×4 wavevectors, with the long-ranged forces of the Born charges. A mode's diffusivity sums its couplings to the others by the heat flux, and we gave that sum's delta function a Gaussian's standard deviation of 1.6 meV, which is four spacings of the lower half of the modes. The modes have Bose–Einstein statistics, and the structure is frozen at every temperature. Anharmonicity, the long free paths of sound waves, any electrons' heat and a film's interfaces are left out.", "known_error": "It usually reads low, and it failed its check on films. For about 55 bulk oxide glasses at room temperature, it gave a median 0.8 of the measured value, and 0.65 to 1.1 for eight in ten. About a quarter of those were measured as diffusivities, which we multiplied by our own heat capacities. For 19 oxide and nitride films the median was 0.8 too, but that range was 0.5 to 1.6, and it predicted the changes between one laboratory's films no better than assuming none. In–Zn and In–Ga–Zn oxides read 0.45 to 0.75, and no oxide of Hf or Zr could be checked. Other temperatures are nearly unchecked, and the cold values can be much lower still, as Si₃N₄'s was at 100 K.", "cautions": ["Some of these results are doubtful; see the notes after them."], "at_300_k_w_per_m_k": 1.5, "along_x_y_and_z_at_300_k_w_per_m_k": [1.5, 1.54, 1.47], "by_temperature_w_per_m_k": {"100 K": 0.57, "150 K": 0.913, "200 K": 1.17, "250 K": 1.36, "300 K": 1.5, "400 K": 1.69, "500 K": 1.79, "600 K": 1.85}, "notes_on_the_results": {"cautions": ["In this cell, halving or doubling the Gaussian changes the value at 100 K by 13%."]}}, "dielectric_response": {"method": "Perturbation theory in r²SCAN+rVV10 by our DFT code, on a shifted 2×2×2 mesh, with the ions' part from the harmonic modes at Γ. One soft mode can dominate that part in a cell.", "known_error": "These weren't themselves checked against measurements. In 356 oxide cells both constants were a median 2% above those of a method in VASP, whose static constant erred by about 25% against measured oxides. That one was 1.6 to 1.8 times too high for five of nine films with much La or Zr, and only 0.4 to 0.6 of the four highest measured constants, those of Nb₂O₅, SrTa₂O₆, LaLuO₃ and a bismuth borate.", "electronic_dielectric_constant": 3.48, "static_dielectric_constant": 9.23, "mean_born_charges_e": {"Al": 2.71, "N": -2.32, "O": -2.03, "Si": 3.03}}, "run_times": ["r²SCAN+rVV10 relaxation, perturbation theory with a field and Allen–Feldman sums in our DFT code (100 atoms): 380 s on 16 vCPUs (AMD EPYC)."]}